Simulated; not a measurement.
{"formula": "La6Sn2NF", "space_group": "Fm-3m", "property": "Mössbauer parameters", "of": {"nucleus": "119Sn"}, "method": {"name": "r²SCAN+rVV10", "program": "dft", "known_error": "In our tests its isomer shifts missed 27 measured ones by 0.12 mm/s on average, and its splittings were typically a quarter off, and too large for tin(II)."}, "notes": ["The parameters are for atoms at rest. Velocities are for the γ ray of 23.87 keV.", "The isomer shift is against CaSnO₃ or SnO₂, from the density at the nucleus by a straight line that is fitted to the measured shifts of 27 sites. How well it ranks similar crystals hasn't been tested.", "The values leave out spin–orbit coupling."], "values": {"sites": {"Sn": {"isomer_shift_mm_per_s": 1.76, "quadrupole_splitting_mm_per_s": 0}}}, "structure": {"cell": {"a": 10.153}, "sites": [["La", "24e", 0.244, 0, 0], ["Sn", "8c", 0.25, 0.25, 0.25], ["N", "4a", 0, 0, 0], ["F", "4b", 0.5, 0.5, 0.5]], "relaxed_in": "r²SCAN+rVV10", "starting_structure": "a calculated one from the Alexandria database"}, "ground_state": {"method": "r²SCAN+rVV10", "program": "dft", "energy_above_hull_meV_per_atom": 43, "magnetic_order": "none"}, "notes_on_the_results": {"notes": ["By Löwdin's projections, Sn's valence shell holds 1.37 s and 3.06 p electrons. These counts move charge from anions to cations, so they compare only between sites with like neighbours, and to about 0.03 electron. In a few test crystals an s electron was worth about +3.6 mm/s of shift, and a p electron −0.4."]}, "run_times": {"this_property": ["r²SCAN+rVV10 single point with electric field gradients (10 atoms, 12×12×12 k-mesh): 13 s on 16 vCPUs (AMD EPYC).", "r²SCAN+rVV10 single point with electric field gradients (10 atoms, 9×9×9 k-mesh): 23 s on 4 vCPUs (AMD EPYC).", "r²SCAN+rVV10 single point (10 atoms, 7×7×7 k-mesh): 20 s on 4 vCPUs (AMD EPYC).", "Together these used 6.3 vCPU-minutes."]}}